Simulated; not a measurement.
{"formula": "K2RaAm2O7", "space_group": "I4/mmm", "property": "effective masses", "method": {"name": "r²SCAN without spin–orbit coupling or phonons, as the bare bands' conductivity masses, averaged over each edge's carriers at 300 K", "program": "The DFT code and BoltzTraP2 26.3.1"}, "notes": ["A carrier's mass is the harmonic mean over directions.", "The distance to the next band is the least at one k-point, among the states within 0.1 eV of the edge.", "The masses are averaged over magnetic domains.", "The moments are held in their order, which a real crystal may have lost at 300 K. Another order, even of nearly the same energy, can halve or double a heavy mass.", "Values are capped at 50 mₑ. A heavier mass is only rough, and the interpolation's noise can make it far too light.", "In reality an actinide's 5f bands are much changed by spin–orbit coupling and by correlation, which are left out, so the figures for any edge that is made of them are only a rough guide.", "The remaining notes are on the crystal's structure and ground state.", "Nearly all the compounds of Am and Ra from which the hull is built are copies of like elements' compounds, so a missing competing phase is likelier than usual.", "A partly filled 5f shell has several states in r²SCAN, and a calculation can end in one that is up to 0.1 eV per atom above the lowest, with another gap and another ranking of the magnetic orders. In our tests against measurement, r²SCAN bound trivalent americium too weakly, by about 0.8 eV for each Am atom, and tetravalent by 0.4. So it can make americium divalent where it really isn't.", "r²SCAN puts the filled 5f levels of americium too high and the empty ones too low, so the real gap may be much wider than r²SCAN's, as it was by 1.5 to 2 eV in our tests of three dioxides.", "With spin–orbit coupling a gap in r²SCAN is usually too narrow, so it needn't be nearer the real one than the gap without.", "r²SCAN can choose the wrong magnetic order, or give one to a crystal that really has none."], "caution": "Some of these results are doubtful; see the notes after them.", "structure": {"cell": {"a": 4.337, "c": 21.927}, "sites": [["K", "4e", 0, 0, 0.1908], ["Ra", "2a", 0, 0, 0], ["Am", "4e", 0, 0, 0.4003], ["O", "2b", 0, 0, 0.5], ["O", "4e", 0, 0, 0.3114], ["O", "8g", 0, 0.5, 0.0936]], "relaxed_in": "r²SCAN", "starting_structure": "a guess, made by putting other elements into another crystal's structure, with its cell estimated from like compounds, by learned potentials and a fit to DFT's volumes"}, "values": {"electron_mass_mₑ": 3.9, "electron_masses_by_direction_mₑ": {"in the ab plane": 2.6, "along c": "over 50"}, "electron_density_of_states_mass_mₑ": 21, "effective_density_of_conduction_states_at_300_K_per_cm3": 2.5e+21, "distance_to_the_next_conduction_band_of_its_spin_eV": 0.0, "hole_mass_mₑ": 8.3, "hole_masses_by_direction_mₑ": {"in the ab plane": 6.1, "along c": 31}, "hole_density_of_states_mass_mₑ": 10, "effective_density_of_valence_states_at_300_K_per_cm3": 8.4e+20, "distance_to_the_next_valence_band_of_its_spin_eV": 0.0}, "ground_state": {"method": "r²SCAN", "program": "dft", "energy_above_hull_meV_per_atom": 0, "magnetic_order": "antiferromagnetic"}, "notes_on_the_results": {"notes": ["Electrons: 2.63 mₑ in the ab plane and 1400 along c, with a harmonic mean of 3.94. Their density-of-states mass, with all bands and valleys, is 21.4 mₑ. At the edge's own wavevector, the next band of its spin lies 0.01 eV higher. Among the states within 0.1 eV of the edge, that vertical distance falls to zero.", "The gap of these bands, 1.21 eV, is well under HSE06's, 2.86, so their edges may be other states than the real ones, or have other shapes.", "The magnetic cell is twice as large as the crystal's primitive cell. That folds the bands, so the next band can be the same one, brought from another wavevector.", "The remaining notes are on the crystal's structure and ground state.", "The ground state's moments on americium are the spins alone, without the orbital moments that spin–orbit coupling brings. The real moments on americium, and their order, may be quite different, or they may vanish."], "on_the_method": {"known_error": "We have no test on magnets or on bands as narrow as its electrons' and holes', whose masses depend strongly on the functional, and whose real carriers often hop as small polarons."}}, "run_times": {"this_property": ["r²SCAN single point with band energies, 7 runs (24 atoms, 100 k-points, spin-polarised): from 45 s (bands at 195 k-points) to 3.5 min (bands at 320 k-points) on 16 vCPUs, summing to 15 min.", "BoltzTraP2, band interpolation and Boltzmann transport (24 atoms, 26 bands, 464 irreducible k-points): 20 s on 4 vCPUs (Intel Xeon).", "Together these used 4.0 vCPU-hours."]}}